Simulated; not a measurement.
{"formula": "NaScPo2", "space_group": "R-3m", "property": "spin–orbit splittings at the band edges", "method": {"name": "r²SCAN with spin–orbit coupling", "program": "dft", "known_error": "In our tests on 11 semiconductors with no atom heavier than tellurium, r²SCAN's split-off energies were typically 5% under the measured ones (in Carrier and Wei, arXiv:cond-mat/0403409), while its gaps are usually too narrow, and its spin splittings have had only one test against measurement (Sakano et al., arXiv:1205.3005)."}, "notes": ["The bands, and so the gap, were made self-consistent with spin–orbit coupling, with no atom moved.", "The remaining notes are on the crystal's structure and ground state.", "Nearly all the compounds of Po from which the hull is built are copies of like elements' compounds, so a missing competing phase is likelier than usual.", "Without spin–orbit coupling, the gap in r²SCAN+rVV10 of a compound of Pb, Bi or Po can be far wider than the real one, as it is in PbTe and Bi₂Te₃.", "With spin–orbit coupling a gap in r²SCAN+rVV10 is usually too narrow, so it needn't be nearer the real one than the gap without."], "values": {"r²SCAN_gap_without_the_coupling_eV": 0.76, "r²SCAN_gap_with_the_coupling_eV": 0.0}, "structure": {"cell": {"a": 4.321, "c": 22.802}, "sites": [["Na", "3a", 0, 0, 0], ["Sc", "3b", 0, 0, 0.5], ["Po", "6c", 0, 0, 0.2416]], "relaxed_in": "r²SCAN+rVV10", "starting_structure": "a guess, made by putting other elements into another crystal's structure, with its cell estimated from like compounds, by learned potentials and a fit to DFT's volumes"}, "ground_state": {"method": "r²SCAN+rVV10", "program": "dft", "energy_above_hull_meV_per_atom": 0, "magnetic_order": "none"}, "notes_on_the_results": {"notes": ["With the coupling any gap is under 0.05 eV in this functional, so there are no band edges to tell of.", "HSE06 with the coupling keeps a gap, of 0.24 eV.", "The remaining notes are on the crystal's structure and ground state.", "Spin–orbit coupling takes the ground state's density of states at the Fermi level from 0.00 to 0.10 per eV per atom."]}, "run_times": {"this_property": ["r²SCAN single point, 2 runs (4 atoms): 6 s (81 k-points) and 11 s (392 k-points) on 4 vCPUs (Intel Xeon).", "r²SCAN single point with band energies, 2 runs (4 atoms, 196 k-points): 9 s (bands at 32 k-points) and 18 s (bands at 150 k-points) on 4 vCPUs (Intel Xeon).", "r²SCAN+SOC single point with band energies (4 atoms, 196 k-points, with a search for the band edges over many further k-points): 37 s on 16 vCPUs (Intel Xeon).", "Together these used 13 vCPU-minutes."]}}